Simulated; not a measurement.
{"formula": "Zr4SiC2P", "space_group": "P-6m2", "property": "plasma frequency and Fermi velocity", "method": {"name": "r²SCAN", "program": "The DFT code and BoltzTraP2 26.3.1", "known_error": "In our tests on 28 metals, its plasma frequencies missed the measured ones by 13% in the median and were mostly too high, most of all in the magnets Fe and FeSn, at 1.7 and 2.6 times the measured."}, "notes": ["BoltzTraP2 interpolated the bands from 160 irreducible k-points. The sums over the Fermi surface are at 300 K, without spin–orbit coupling. The plasma frequency is Drude's, unscreened. All electrons are taken to have one mean free path λ, which isn't calculated. Correlations that make electrons heavier are left out."], "values": {"plasma_frequency_eV": 3.18, "rms_fermi_velocity_1e5_m_per_s": 4.14, "resistivity_times_mean_free_path_1e-16_ohm_m2": 21.4, "lowest_plasma_frequency_eV": 1.77, "highest_plasma_frequency_eV": 3.69, "resistivity_times_mean_free_path_along_best_axis_1e-16_ohm_m2": 16.4, "resistivity_times_mean_free_path_along_worst_axis_1e-16_ohm_m2": 54.7}, "structure": {"cell": {"a": 3.404, "c": 12.797}, "sites": [["Zr", "2g", 0, 0, 0.3608], ["Zr", "2h", "1/3", "2/3", 0.1607], ["Si", "1a", 0, 0, 0], ["C", "2i", "2/3", "1/3", 0.2592], ["P", "1d", "1/3", "2/3", 0.5]], "relaxed_in": "r²SCAN", "starting_structure": "a calculated one from the Open Quantum Materials Database"}, "ground_state": {"method": "r²SCAN", "program": "dft", "energy_above_hull_meV_per_atom": 98, "magnetic_order": "none"}, "notes_on_the_results": {"notes": ["The plasma frequency is 3.69 eV in the ab plane and 1.77 along c, with a root mean square of 3.18. On their own k-mesh, these sums have 0.36 states per eV and atom at the Fermi level.", "The resistivity times λ is 16.4 × 10⁻¹⁶ Ω m² in the ab plane and 54.7 along c, with a harmonic mean of 21.4."]}, "run_times": {"this_property": ["r²SCAN single point with band energies, 2 runs (8 atoms, 432 k-points): 18 s (bands at 160 k-points) and 22 s (bands at 72 k-points) on 4 vCPUs (Intel Xeon).", "r²SCAN single point with band energies (8 atoms, 432 k-points, bands at 320 k-points): 20 s on 16 vCPUs (Intel Xeon).", "BoltzTraP2, band interpolation and Boltzmann transport, 2 runs (8 atoms, 6 bands): 5 s (72 irreducible k-points) and 6 s (160 irreducible k-points) on 4 vCPUs (AMD EPYC).", "Together these used 8.7 vCPU-minutes."]}}